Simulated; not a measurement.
{"formula": "Y3RhIr2Al2Sn", "space_group": "Amm2", "property": "Mössbauer parameters", "of": {"nucleus": "193Ir"}, "method": {"name": "r²SCAN", "program": "dft", "known_error": "These runs use's own PAW data, which differ from the ground state's."}, "notes": ["Spin–orbit coupling is left out, which can move the gradients at and beside Ir and Sn. In our tests it moved some heavy elements' by next to nothing, and Bi's in Bi₂Se₃ by over half."], "values": {"sites": {"Ir": {"isomer_shift_mm_per_s": 1.71, "quadrupole_splitting_mm_per_s": 4.87, "Vzz_1e21_V_per_m2": 31.3, "asymmetry": 0.21, "Vzz_axis": "along a"}}}, "structure": {"cell": {"a": 4.034, "b": 12.307, "c": 7.157}, "sites": [["Y", "2a", 0, 0, 0], ["Y", "4d", 0, 0.2074, 0.3804], ["Rh", "2a", 0, 0, 0.6038], ["Ir", "4e", 0.5, 0.1724, 0.0818], ["Al", "4e", 0.5, 0.1207, 0.7151], ["Sn", "2b", 0.5, 0, 0.3452]], "relaxed_in": "r²SCAN", "starting_structure": "a calculated one from the Open Quantum Materials Database"}, "ground_state": {"method": "r²SCAN", "program": "dft", "energy_above_hull_meV_per_atom": 76, "magnetic_order": "none"}, "notes_on_the_results": {"notes": ["The parameters are for atoms at rest. Velocities are for the γ ray of 73 keV. The splitting has the sign of eQVzz, for the ground level's tabulated quadrupole moment Q of +751 mb (Stone, IAEA, INDC(NDS)-0833, 2021).", "By Löwdin's projections in the DFT code, Ir's d orbitals hold 8.22 electrons, and dxy + dx²−y² − (dxz + dyz)/2 − dz² is −0.05, with z along the axis of Vzz. These counts move charge from anions to cations, so they compare only between sites with like neighbours, and to about 0.03 electron. A positive imbalance makes Vzz more positive, but uneven p orbitals, which aren't counted, often outweigh it.", "The isomer shift is against Ir metal, from the density at the nucleus by a straight line that is fitted to the measured shifts of 7 sites. So few sites make the known error itself unsure, and five of them are complex ions, which we calculated in salts of our own choice."]}, "run_times": {"this_property": ["r²SCAN single point with electric field gradients (9 atoms, 2,448 k-points): 5.4 min on 4 vCPUs (Intel Xeon).", "r²SCAN single point with electric field gradients on a coarser k-mesh as a check (9 atoms, 1,092 k-points): 2.7 min on 4 vCPUs (Intel Xeon).", "r²SCAN single point (9 atoms, 480 k-points): 34 s on 4 vCPUs (AMD EPYC).", "Together these used 35 vCPU-minutes."]}}